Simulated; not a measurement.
{"formula": "TlCrHfSe4", "space_group": "P2/m", "property": "magnetocrystalline anisotropy and orbital moments", "method": {"name": "r²SCAN with spin–orbit coupling, in the projected form, by second variation", "program": "dft", "known_error": "On insulators with first-row d³ or high-spin d⁵ ions in our tests, it missed the measured anisotropy by up to 0.35 meV per magnetic atom. On eight of those in the DFT code, second variation missed by up to 0.13 meV, which was half of that crystal's measured value, and gave the wrong sign for one with a tiny anisotropy. r²SCAN has no unique form for spins that can tilt. On 60 random magnets with small cells, in the DFT code but with older PAW data and coarser k-meshes, the spin–orbit part in its multicollinear form, which we trust less, differed from the projected form's by a median of 21%, and had the other sign for 6. In the projected form, second variation came within 10% of self-consistent runs for 56 of the 58 of those that had both."}, "notes": ["With so heavy an element, second variation can be a third off a self-consistent result.", "The anisotropy is for 0 K, and includes the dipolar energy. We haven't tested the orbital moments against measurements.", "An element's sites are numbered as they come in the structure.", "The remaining notes are on the crystal's structure and ground state.", "Without a U, the gap in r²SCAN+rVV10 of a compound with moments on an open d shell can be several times too narrow.", "With spin–orbit coupling a gap in r²SCAN+rVV10 is usually too narrow, so it needn't be nearer the real one than the gap without.", "r²SCAN+rVV10 can choose the wrong magnetic order, or give one to a crystal that really has none."], "caution": "Some of these results are doubtful; see the notes after them.", "values": {"anisotropy_constant_MJ_per_m3": 0.0011, "anisotropy_energy_meV_per_magnetic_atom": 0.0013, "hard_axis": "[1 0 0.84]", "direction_is_clear_of_the_known_error": false, "orbital_moments_μB": {"spins along b": {"Cr": 0.005, "Se2": 0.002}, "spins along [1 0 −0.78]": {"Cr": 0.005, "Se2": 0.002}}}, "structure": {"cell": {"a": 6.386, "b": 3.762, "c": 7.9, "beta": 91.41}, "sites": [["Tl", "1a", 0, 0, 0], ["Cr", "1c", 0, 0, 0.5], ["Hf", "1h", 0.5, 0.5, 0.5], ["Se", "2m", 0.3337, 0, 0.693], ["Se", "2n", 0.1481, 0.5, 0.3166]], "relaxed_in": "r²SCAN+rVV10", "starting_structure": "a calculated one, made by putting other elements into a structure from the Materials Project or the Crystallography Open Database and relaxing it with the learned potential PET-OMat"}, "ground_state": {"method": "r²SCAN+rVV10", "program": "dft", "energy_above_hull_meV_per_atom": 17, "magnetic_order": "antiferromagnetic"}, "notes_on_the_results": {"notes": ["In the calculated order, spins are parallel out to 3.76 Å, and opposed in all of the Cr–Cr pairs at 6.39 Å and in all at 7.41 Å. The real crystal's pattern can be another.", "Spin–orbit coupling is added to the collinear state by second variation. In r²SCAN the spin moments within atomic spheres are Cr ±2.91, Se2 ±0.06 μB. Without spin–orbit coupling, and on a rough k-mesh, the gap is about 0.9 eV.", "The easiest direction comes out as b. Spins along [1 0 −0.78] cost 0.0013 meV per magnetic atom more, and along [1 0 0.84], the hardest, 0.1091. The barrier between the first two is K = 0.0011 MJ/m³, to within about 0.0010 from the k-points and their smearing. K is too near its error, so which direction is easier isn't settled.", "In meV per magnetic atom, the energy along [1 0 −0.78] less that along b is made of −0.0328 from spin–orbit coupling in second variation and +0.0341 from the dipolar fields between the atoms (without a sample's shape). Half the change in each element's spin–orbit energy is Tl +0.0245, Cr −0.0201, Hf −0.0083, Se −0.0300. That splits what two elements cause together equally between them, and would add up to the first part if second order were exact.", "Orbital moments are means over a site's atoms, projected on orthogonalised (Löwdin) atomic orbitals, in second variation, and positive where parallel to the atom's spin.", "The dipolar part is summed over the spin density of the run without spin–orbit coupling. It leaves out each atom's field on itself, taking an atom to be all the points that lie nearest to it. With touching spheres as the atoms, it would be +0.0329 meV per magnetic atom, in place of +0.0341.", "In its projected form, r²SCAN sees the spin density only along the direction that is being tested, so a tilt of the spins away from that direction has no exchange field.", "The finest k-mesh has 384 points, with a smearing of 0.05 eV. The directions are compared by their free energies at that smearing. The PAW data and the cutoff, of 528 eV, are the defaults of the DFT code."]}, "run_times": {"this_property": ["r²SCAN single point (14 atoms, 48 k-points, spin-polarised): 19 s on 8 vCPUs (Intel Xeon).", "NumPy and SciPy, dipolar sum over the spin density: 7 s on 8 vCPUs (Intel Xeon).", "r²SCAN single point with force-theorem magnetic anisotropy, continued from the converged state, 2 runs (14 atoms, 48 k-points, spin-polarised): 50 s and 2.4 min (384-point k-mesh for the non-self-consistent bands) on 8 vCPUs (Intel Xeon).", "Together these used 29 vCPU-minutes."]}}